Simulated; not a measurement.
{"formula": "Mg3As2", "space_group": "Ia-3", "property": "point defect", "of": {"defect": "interstitial Mg"}, "method": {"name": "r²SCAN supercell at one k-point, searched from several starting structures in PBEsol, corrected for its size, and set against HSE06's band edges", "program": "VASP 6.6.1, with our DFT code for the band edges and the permittivity, and pydefect 0.10.1 for the correction"}, "notes": ["Charges from +2 to 0 were calculated, in a supercell of 80 atoms whose images lie 12.4 Å apart. There, at one mean-value k-point, away from Γ, VASP relaxed nine defect structures with PBEsol, and then, with r²SCAN, the best at each charge that the defect held. A relaxation stops, often at its first step in the second functional, once it is predicted to gain under 4 meV more in the first or 8 meV in the second, and that gain is counted. One that runs out of steps may have up to 50 meV left. The size correction (after Kumagai and Oba) uses a static permittivity of 11.7.", "Aligned by the mean electrostatic potential, HSE06's valence-band top lies 0.24 eV below r²SCAN's, and its conduction-band bottom 0.03 eV below r²SCAN's, whose gap is 1.85 eV with the supercell's settings. Unless it is said below, a deep level stays put while those edges move, so its depth changes by that edge's shift.", "Only its likeliest places were calculated, so a lower one may have been missed. Only the nearest neighbours are listed, so longer bonds may be left out.", "The remaining notes are on the crystal's structure and ground state.", "The gap in r²SCAN is typically 20 to 30% too narrow, by our tests."], "caution": "Some of these results are doubtful; see the notes after them.", "values": {"host_band_gap_eV": 2.05, "stable_charges": [2, 1, 0], "further_charges_may_be_stable": true, "transition_levels": [{"charges": "+2/+1", "above_valence_band_eV": 1.91, "below_conduction_band_eV": 0.14, "kind": "shallow donor"}, {"charges": "+1/0", "above_valence_band_eV": 2.02, "below_conduction_band_eV": 0.03, "kind": "shallow donor"}], "formation_energy_with_fermi_level_at_valence_band_top_eV": {"+2": -2.42, "+1": -0.51, "0": 1.5}, "formation_energy_with_fermi_level_in_mid_gap_eV": -0.37, "growth_for_these_energies": {"favours_the_defect": "most", "chemical_potentials_from_elements_at_0_K_eV": {"Mg": 0.0}, "in_equilibrium_with": ["elemental Mg"]}, "opposite_growth": {"chemical_potentials_from_elements_at_0_K_eV": {"Mg": -1.28}, "in_equilibrium_with": ["solid MgAs₄ from the Materials Project"], "adds_to_formation_energy_eV": 1.28}}, "structure": {"cell": {"a": 12.362}, "sites": [["Mg", "48e", 0.105, 0.1357, 0.6295], ["As", "8a", 0, 0, 0], ["As", "24d", 0.2722, 0, 0.25]], "relaxed_in": "r²SCAN", "starting_structure": "a calculated one from the Materials Project"}, "ground_state": {"method": "r²SCAN", "program": "our DFT code", "energy_above_hull_meV_per_atom": 0, "magnetic_order": "none"}, "notes_on_the_results": {"notes": ["The level (+2/+1) is shallow: no deeper state of its electron was found by a search that began in PBEsol, and a hydrogen-like model with a calculated band mass of 0.34 free-electron masses binds it by roughly 0.14 eV. The level (+1/0) is shallow: no deeper state of its electron was found by a search that began in PBEsol, and a hydrogen-like model with a calculated band mass of 0.34 free-electron masses binds it by roughly 0.034 eV.", "At a charge of +2, it has 4 As at 2.67 Å and 6 Mg at 3.09 to 3.13 Å.", "No run was made at a negative charge, since the search stops where PBEsol shows no level of the defect's own for more electrons, so such a state isn't ruled out.", "With the Fermi level less than 1.21 eV above the valence-band top its energy is below zero, so it would form until it had pushed the Fermi level back."], "on_the_method": {"known_error": "This sort of defect wasn't checked systematically, but donors' levels deeper than 0.1 eV were 0.4 eV from measured ones on average, and anion vacancies' 0.6 eV; formation energies were 0.5 eV off for Schottky and Frenkel pairs, nearly all in halides, and a like calculation of neutral oxygen vacancies was 0.8 eV off."}}, "run_times": {"this_property": ["Our DFT code, r²SCAN single point (40 atoms, 3×3×3 k-mesh): 24 s on 4 vCPUs (Intel Xeon).", "Our DFT code, HSE06 single point (40 atoms, 2×2×2 k-mesh): 64 s on 32 vCPUs (Intel Xeon).", "Our DFT code, r²SCAN single point with band energies (40 atoms, 3×3×3 k-mesh, bands at 4 k-points): 10 s on 16 vCPUs (Intel Xeon).", "Our DFT code, r²SCAN DFPT Γ-point phonons, permittivity and Born charges with their ground state (40 atoms, 3×3×3 k-mesh, further k-points of its own for the field's response): 2.6 min on 16 vCPUs (AMD EPYC).", "pydefect, finite-size charge corrections, 8 runs: 2 to 3 s each on 4 vCPUs (AMD EPYC), summing to 19 s.", "Its runs, timed or not, include those on the perfect crystal, and any on an element, but not those behind its hull of competing phases."]}}